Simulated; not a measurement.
{"formula": "KCo5Se8", "space_group": "C2/m", "property": "orbital make-up of the electronic states", "method": {"name": "r²SCAN, with Löwdin's projections of the states", "program": "our DFT code", "known_error": "In our tests on 61 crystals, our DFT code and VASP agreed within 0.05 eV on a centre and 1 point on a share nine times in ten, but another choice of orbitals often changes a share by 10 to 60% of itself, and typically moves a centre by 0.1 eV, or by 0.3 for an early metal's d and 0.7 for a metal's p."}, "notes": ["Our DFT code projects the states on free atoms' orbitals, made orthogonal by Löwdin's method, and our own script averages over energy, so counts and shares are approximate.", "A shell's centre is the mean energy of the middle 80% of its filled states, over all its element's atoms, and its marks are the means around their 10% and 90% points. Its count includes its share of the bonds, so a formally empty shell has one too.", "Energies are from the valence-band top, and states are counted down to −12 eV, or −17 for K 3p and Se 4p. A shell may have gaps between its marks, so its centre is a mean and needn't be a level. Weight in a distant band can pull a mark far out, and the centre too.", "The shares of the highest filled and the lowest empty state are means over any states that are degenerate with them. Those within 0.3 eV can differ, since a flatter band nearby can outweigh that state.", "The rest of the states lies in shells that aren't named, such as most elements' outer s, or in no orbital, as between the atoms. Most metals' empty p shells aren't projected on, so their neighbours' counts and shares take in part of that weight.", "These states are calculated without spin–orbit coupling, which would split Se 4p."], "caution": "The crystal's structure or ground state is in some doubt; see the notes after the results.", "values": {"filled_shells": {"K 3p": {"electrons_per_atom": 6.0, "centre_eV": -14.92, "lower_mark_eV": -15.2, "upper_mark_eV": -14.7}, "Co 3d": {"electrons_per_atom": 7.7, "centre_eV": -1.92, "lower_mark_eV": -4.1, "upper_mark_eV": -0.8}, "Se 4p": {"electrons_per_atom": 4.5, "centre_eV": -3.79, "lower_mark_eV": -6.1, "upper_mark_eV": -1.0}}, "shares_within_0.3_eV_of_the_valence_band_top_percent": {"Se 4p": 69, "Co 3d": 28, "the rest": 3}, "shares_within_0.3_eV_of_the_conduction_band_bottom_percent": {"Co 3d": 62, "Se 4p": 31, "the rest": 7}, "shares_of_the_highest_filled_state_percent": {"Se 4p": 92, "Co 3d": 5, "the rest": 3}, "shares_of_the_lowest_empty_state_percent": {"Co 3d": 70, "Se 4p": 24, "the rest": 7}}, "structure": {"cell": {"a": 18.247, "b": 3.528, "c": 8.505, "beta": 105.93}, "sites": [["K", "2a", 0, 0, 0], ["Co", "2d", 0, 0.5, 0.5], ["Co", "4i", 0.1596, 0, 0.4785], ["Co", "4i", 0.2041, 0, 0.8245], ["Se", "4i", 0.0758, 0, 0.642], ["Se", "4i", 0.2608, 0, 0.3462], ["Se", "4i", 0.3241, 0, 0.0161], ["Se", "4i", 0.4138, 0, 0.6674]], "relaxed_in": "r²SCAN", "starting_structure": "a calculated one from the Alexandria database"}, "ground_state": {"method": "r²SCAN", "program": "our DFT code", "energy_above_hull_meV_per_atom": 21, "magnetic_order": "none"}, "notes_on_the_results": {"notes": ["The highest energy at which K 3p holds most of the states is −14.74 eV, with no empty range between that and the next filled states.", "The remaining notes are on the crystal's structure and ground state.", "In r²SCAN, a gap as narrow as this crystal's is often half the real one, or less."]}, "run_times": {"this_property": ["Our DFT code, r²SCAN single point with density of states (14 atoms, 324 k-points, 1,792-point k-mesh for the density of states): 49 s on 16 vCPUs (AMD EPYC)."]}}